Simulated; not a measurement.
{"material": "amorphous Sb₂₅Ge₇Se₆₈", "nominal_atomic_percent": {"Ge": 7.0, "Sb": 25.0, "Se": 68.0}, "how_its_cells_were_made": "A learned potential (a NEP) cooled 6 melts of about 100 atoms (starting temperature 1200 K) at 0.7 K/ps, under 0.3 GPa, and another, PET-MAD, annealed them. VASP, in r²SCAN+rVV10 without spin, then relaxed each glass's atoms and volume at 0 K. The melts were cooled under a load, which was chosen to bring six trial glasses near their measured densities. So fast a quench leaves more disorder than a real glass has, and the composition may really crystallise or unmix.", "cell": "Number 3 of 6. One cell's values scatter about the glass's.", "atoms_in_the_cell": {"Ge": 7, "Sb": 24, "Se": 66}, "structure": {"method": "A learned potential's quench, last relaxed in r²SCAN+rVV10 by our DFT code.", "cubic_cell_side_angstrom": 14.374, "positions_angstrom": {"Ge": [[10.91, 12.16, 4.26], [7.24, 5.61, 2.62], [9.17, 11.78, 6.9], [9.25, 3.31, 6.54], [3.45, 10.99, 0.74], [1.95, 12.23, 7.78], [1.8, 7.78, 0.14]], "Sb": [[12.09, 10.22, 8.2], [12.56, 0.48, 2.82], [1.35, 0.9, 5.73], [0.74, 4.27, 3.77], [0.38, 3.25, 11.76], [13.34, 0.42, 13.29], [11.63, 3.67, 9.25], [7.66, 0.41, 5.47], [4.03, 4.52, 1.21], [2.82, 0.93, 9.21], [2.62, 8.26, 7.84], [8.44, 8.49, 13.75], [7.47, 13.69, 13.44], [11.48, 5.23, 4.98], [3.62, 4.76, 10.1], [8.14, 6.79, 10.68], [10.44, 0.03, 10.71], [13.43, 9.83, 1.43], [4.67, 6.85, 4.32], [4.16, 1.62, 12.64], [14.23, 9.09, 5.26], [5.68, 13.56, 2.19], [9.33, 4.34, 12.91], [13.75, 6.49, 9.24]], "Se": [[5.0, 13.51, 12.76], [9.78, 5.51, 7.17], [3.93, 4.34, 3.89], [12.0, 2.53, 1.22], [2.2, 11.18, 13.09], [9.48, 10.23, 8.64], [5.02, 2.13, 10.19], [10.03, 3.21, 4.29], [12.42, 8.51, 10.16], [13.06, 1.71, 10.22], [4.52, 6.14, 7.17], [13.82, 7.8, 3.05], [5.25, 14.28, 4.63], [3.76, 9.85, 11.98], [10.72, 1.83, 7.67], [2.49, 9.19, 1.97], [14.12, 2.93, 5.86], [13.66, 13.33, 1.01], [10.02, 10.54, 13.81], [11.68, 12.02, 10.93], [5.61, 10.27, 5.77], [10.76, 0.37, 13.27], [13.2, 5.4, 11.55], [0.94, 10.31, 8.66], [1.82, 7.12, 10.09], [13.8, 12.77, 11.57], [2.92, 4.46, 12.51], [5.73, 9.72, 8.06], [10.21, 6.93, 12.4], [10.2, 13.75, 2.66], [9.31, 3.46, 10.49], [14.03, 8.18, 13.7], [9.03, 10.76, 4.72], [0.46, 14.12, 8.08], [1.61, 5.56, 0.98], [1.93, 0.58, 11.75], [3.17, 12.87, 2.12], [7.39, 13.19, 7.51], [6.59, 11.09, 2.39], [5.79, 10.65, 0.2], [6.35, 7.42, 7.95], [3.65, 7.66, 12.98], [9.45, 5.88, 1.77], [7.41, 2.0, 13.6], [11.11, 13.07, 6.48], [3.48, 1.86, 6.79], [1.11, 6.9, 6.23], [10.27, 7.11, 3.58], [8.0, 13.54, 10.94], [7.0, 2.6, 6.72], [12.75, 4.47, 2.37], [2.33, 12.21, 5.41], [13.14, 11.6, 3.91], [10.78, 9.63, 1.5], [7.19, 6.43, 4.82], [3.84, 12.86, 9.04], [6.94, 5.37, 12.57], [8.36, 2.34, 1.38], [3.35, 10.1, 5.17], [11.93, 8.43, 6.25], [5.56, 7.01, 1.65], [7.3, 9.1, 11.47], [2.86, 2.06, 1.03], [6.57, 3.24, 2.66], [1.41, 3.52, 9.33], [1.26, 1.9, 2.8]]}}, "density": {"method": "The volume that VASP's r²SCAN+rVV10 gave after the learned potential's quench.", "known_error": "It was about 4% under the measured density in 32 chalcogenide glasses and films.", "g_per_cm3": 4.83}, "thermal_conductivity": {"method": "Calculated by the harmonic theory of Allen and Feldman, in r²SCAN+rVV10 without spin, by our plane-wave PAW DFT code. That relaxed the cell's atoms again at its volume, to 0.003 eV/Å, and found its force constants by perturbation theory, at 300 eV and Γ. They were interpolated to 4×4×4 wavevectors. The long-ranged forces of the Born charges are left out in this cell, where the filled and empty levels at that k-point, which may be a defect's, lie within 0.5 eV, and the levels there are smeared by 0.05 eV. A mode's diffusivity sums its couplings to the others by the heat flux, and we gave that sum's delta function a Gaussian's standard deviation of 0.36 meV, which is four spacings of the lower half of the modes. The modes have Bose–Einstein statistics, and the structure is frozen at every temperature. Anharmonicity, the long free paths of sound waves, any electrons' heat and a film's interfaces are left out.", "known_error": "It usually reads low, and it failed its check on changes. For about 35 chalcogenide glasses and films at room temperature, it gave a median of about 0.75 of the measured value, and 0.6 to 1.15 for eight in ten. Most bulk selenides read about 0.7, as did Ge₂Sb₂Te₅, the best-measured film, while one laboratory's films and two Te-rich glasses mostly read high. It followed the changes among bulk Ge–Ga–Se glasses, but among like tellurides it did worse than assuming none. Other temperatures are unchecked, and many such glasses soften or crystallise below 600 K.", "cautions": ["Some of these results are doubtful; see the notes after them."], "at_300_k_w_per_m_k": 0.142, "along_x_y_and_z_at_300_k_w_per_m_k": [0.131, 0.148, 0.148], "by_temperature_w_per_m_k": {"100 K": 0.131, "150 K": 0.137, "200 K": 0.14, "250 K": 0.141, "300 K": 0.142, "400 K": 0.143, "500 K": 0.143, "600 K": 0.143}, "notes_on_the_results": {"cautions": ["In this cell, some interpolated modes away from Γ are imaginary, and are left out."]}}, "run_times": ["r²SCAN+rVV10 relaxation, perturbation theory and Allen–Feldman sums in our DFT code (97 atoms): 860 s on 16 vCPUs (AMD EPYC)."]}